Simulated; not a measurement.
{"formula": "EuZn2P2", "space_group": "P-3m1", "property": "Bader charges", "method": {"name": "r²SCAN, with Bader's analysis of the density", "program": "our DFT code", "known_error": "In our tests on over 100 crystals, our DFT code's and VASP's mean charges of an element differed by 0.01 e in the median, and by about 0.3 e at most, in perchlorates, where our DFT code's match a calculation with all the electrons."}, "notes": ["A Bader charge is not an oxidation state: in a salt it's usually smaller, and in an alloy it also counts how the atoms share the space.", "Our own script averages the atoms' charges, and gives any maximum of the density on a bond between two like atoms of a non-metal or metalloid to those atoms.", "Electrons between the atoms, as in an electride, count as an atom's unless the density has a maximum there.", "The remaining notes are on the crystal's structure and ground state.", "r²SCAN can make the volume of a compound of divalent Eu 5% too small.", "r²SCAN can choose the wrong magnetic order in a metal."], "caution": "The crystal's structure or ground state is in some doubt; see the notes after the results.", "values": {"mean_charges_e": {"Eu": 1.38, "Zn": 0.62, "P": -1.31}, "mean_basin_volumes_Å3": {"Eu": 19.3, "Zn": 14.1, "P": 25.4}}, "structure": {"cell": {"a": 4.059, "c": 6.89}, "sites": [["Eu", "1a", 0, 0, 0], ["Zn", "2d", "1/3", "2/3", 0.3666], ["P", "2d", "1/3", "2/3", 0.7306]], "relaxed_in": "r²SCAN", "starting_structure": "a calculated one from the Materials Project"}, "ground_state": {"method": "r²SCAN", "program": "our DFT code", "energy_above_hull_meV_per_atom": 0, "magnetic_order": "ferromagnetic", "kind_of_order_is_decided_in_this_method": false}, "notes_on_the_results": {"notes": ["The remaining notes are on the crystal's structure and ground state.", "The magnetic order is undecided, since the lowest states are too close to rank with confidence.", "r²SCAN puts europium's filled 4f states too high, which often closes a gap, and then makes its magnetic order unreliable. In that functional the crystal's electrons nearly fill whole bands, so the real one may well be a semiconductor."]}, "run_times": {"this_property": ["Our DFT code, r²SCAN single point with Bader charges (5 atoms, 1,176 k-points, spin-polarised): 47 s on 4 vCPUs (AMD EPYC)."]}}